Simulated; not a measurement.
{"formula": "Co2IrPt3", "space_group": "Cmmm", "property": "magnetic ground state among collinear orders", "method": {"name": "r²SCAN", "program": "dft", "known_error": "On metals of V to Ni other than oxides and halides in our tests, it told rightly whether a magnet has a net moment or is an antiferromagnet in 82 of 96, made strong magnets' net moments 14% too large on average, and gave moments to 13 of 22 that have no magnetic order. Its competing phases and elements may have used any of our builds. Put on one zero, their energies agreed within 0.13 meV per atom in nine of ten, but about one magnetic run in fifty ended in another state."}, "notes": ["The moments are spins alone, and a site's is that within a sphere whose radius is about 0.4 of its atom's shortest bond.", "A label such as Co1 counts that element's sites, in the structure's order.", "The values with spin–orbit coupling rest on a further run, with no atom moved and the spins started along c. All the others leave it out.", "Moments that are too large can reverse the polarisation's sign, as they do in iron.", "r²SCAN puts the magnetic metals Cr, Fe and Co too low in energy beside many of their compounds, so one that has been made can seem unstable, most of all where that element is among its competing phases.", "In our tests r²SCAN made most magnetic metals' net moments too large, a few by over half. A weak moment can be several times too large, and even a large one may not be real."], "caution": "Some of these results are doubtful; see the notes after them.", "structure": {"cell": {"a": 3.813, "b": 11.411, "c": 7.672}, "sites": [["Co", "2a", 0, 0, 0], ["Co", "2d", 0, 0, 0.5], ["Co", "4i", 0, 0.3333, 0], ["Ir", "4j", 0, 0.3329, 0.5], ["Pt", "4l", 0, 0.5, 0.2446], ["Pt", "8n", 0, 0.1654, 0.2409]], "relaxed_in": "r²SCAN", "starting_structure": "a calculated one from the Alexandria database"}, "values": {"magnetic_order": "ferromagnetic", "kind_of_order_is_decided_in_this_method": true, "net_moment_μB_per_formula_unit": 6.0, "magnetisation_T": 0.84, "site_moments_μB": {"Co1": 2.26, "Co2": 2.25, "Co3": 2.19, "Ir": 0.66, "Pt1": 0.38, "Pt2": 0.38}, "spin_polarisation_at_fermi_level_percent": -9, "with_spin_orbit": {"sizes_of_spin_moments_μB": {"Co": 2.21, "Ir": 0.56, "Pt": 0.36}, "net_spin_moment_μB_per_formula_unit": 5.78}, "without_it_on_the_same_k_points": {"sizes_of_spin_moments_μB": {"Co": 2.23, "Ir": 0.71, "Pt": 0.39}, "net_spin_moment_μB_per_formula_unit": 6.08}, "list_of_orders": [{"order": "parallel spins", "energy_meV_per_magnetic_atom": 0}, {"order": "spins opposed in none of the Co3–Co3 pairs at 2.69 Å, none of the Co1–Co3 pairs at 2.69 Å and half of the Co1–Co2 pairs at 3.83 Å", "energy_meV_per_magnetic_atom": 10.8}, {"order": "spins opposed in none of the Co3–Co3 pairs at 2.69 Å, none of the Co1–Co3 pairs at 2.69 Å and all of the Co1–Co2 pairs at 3.83 Å", "energy_meV_per_magnetic_atom": 28}, {"order": "spins opposed in all of the Co3–Co3 pairs at 2.69 Å, none of the Co1–Co3 pairs at 2.69 Å and none of the Co1–Co2 pairs at 3.83 Å", "energy_meV_per_magnetic_atom": 78}]}, "ground_state": {"method": "r²SCAN", "program": "dft", "energy_above_hull_meV_per_atom": 79}, "notes_on_the_results": {"notes": ["By their coarse meshes of k-points, the list's energies can be several meV off.", "The polarisation is averaged over about 0.1 eV, and is negative since it favours the minority spin.", "This is the lowest state found from 21 collinear starts. The list's distances and energies, per Co, are from rougher runs with fewer k-points, on the structure relaxed from parallel spins. With the two compared states relaxed and with the full k-points, the best other state lies 10.6 meV per Co higher. The list leaves out further states, from +81 up."]}}